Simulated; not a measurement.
{"formula": "Cu2CdSnTe3Se", "space_group": "Cm", "property": "second-order optical susceptibility", "method": {"name": "r²SCAN perturbation theory to third order, for the electrons at low frequency with the ions held, on the structure from r²SCAN+rVV10", "program": "The DFT code, with our own scripts for the figures over directions", "known_error": "The error of these figures isn't known, since our tests against measurement counted no such run."}, "notes": ["The response has local fields but no excitons, and keeps r²SCAN's own gap, which is about 0.2 eV on its k-mesh, though a mesh can miss the band edges.", "Copper's filled 3d levels lie too high in r²SCAN, which often makes the gap far too narrow, so the electrons' response may be several times too large.", "Where a cation has a lone pair, as Pb, Bi and Sn can, r²SCAN can greatly overstate the polar distortion, as it did in PbTiO₃ and Sn₂P₂S₆.", "The remaining notes are on the crystal's structure and ground state.", "r²SCAN+rVV10 puts Cu's and Ag's filled d levels too high, so such a compound's gap is typically 0.6 to 1.1 eV too narrow, and can close.", "With spin–orbit coupling a gap in r²SCAN+rVV10 is usually too narrow, so it needn't be nearer the real one than the gap without."], "caution": "Some of these results are doubtful; see the notes after them.", "structure": {"cell": {"a": 8.645, "b": 8.661, "c": 7.406, "beta": 125.35}, "sites": [["Cu", "4b", 0, 0.2374, 0], ["Cd", "2a", 0.4826, 0, 0.478], ["Sn", "2a", 0.0055, 0, 0.483], ["Te", "2a", 0.6099, 0, 0.2022], ["Te", "4b", 0.1379, 0.2489, 0.7732], ["Se", "2a", 0.1045, 0, 0.2104]], "relaxed_in": "r²SCAN+rVV10", "starting_structure": "a calculated one from the Open Quantum Materials Database"}, "values": {"powder_d_pm_per_V": null, "largest_d_with_pump_and_harmonic_polarised_alike_pm_per_V": null}, "ground_state": {"method": "r²SCAN+rVV10", "program": "dft", "energy_above_hull_meV_per_atom": 25, "magnetic_order": "none"}, "notes_on_the_results": {"notes": ["This run failed a check, so its figures are only in these notes, as calculated, and aren't given as values. In r²SCAN+rVV10 the gap is only 0.11 eV, under our limit of 0.3 eV, below which a response of third order may be far off. In r²SCAN+rVV10 the least direct gap is only 0.14 eV, under our limit of 0.7 eV, below which a response of third order depends strongly on the gap, and may not be converged.", "d = χ⁽²⁾/2 in pm/V, with x along a, y along b and z normal to both: d₃₁ = −1469, d₃₃ = −1199, d₁₃ = −689, d₃₂ = +525, d₁₂ = −225, d₁₁ = +47.1, and symmetry gives the rest.", "Kurtz and Perry's root mean square over orientations, as for a powder, is 1249 pm/V. With the pump and its harmonic polarised alike, d reaches 2709 pm/V, at θ = 42° from z and φ = 0° from x.", "The electrons' refractive index at low frequency is 3.719 for light polarised at θ = 79° from z and φ = 0° from x; 3.770 along b; 4.008 at θ = 11° from z and φ = 180° from x (x lies along a, and z is normal to a and b). Miller's ratio, the powder's d over the cube of the mean susceptibility of 13.7, is 0.485 pm/V. The run bounds its own numerical error at 4.94 pm/V in an entry of d.", "Spin–orbit coupling, which this response leaves out, closes the crystal's calculated gap, and if it closes the real one these values don't hold."]}, "run_times": {"this_property": ["r²SCAN DFPT Raman tensors and χ⁽²⁾ with their ground state (8 atoms, 48 k-points, 384-point k-mesh for the density and further k-points of its own for the field's response): 71 min on 16 vCPUs (AMD EPYC)."]}}